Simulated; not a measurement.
{"formula": "Ba2FeInO5", "space_group": "Imma", "property": "Raman spectrum", "method": {"name": "harmonic modes at Γ, from force constants by displacements in r²SCAN+U, and Raman tensors by perturbation theory in PBEsol, with Placzek's formula for a powder's areas at 532 nm and 300 K, off resonance", "program": "The DFT code, with our own scripts for the modes, their symmetries and their areas", "known_error": "In our tests on 11 magnets with a gap, ten of them with a U, half of 62 measured Raman lines were met within 1.2%, and nine in ten within 3.8%."}, "notes": ["Strongest means of largest area. Widths aren't calculated, and a narrow line may stand taller.", "At third order the DFT code takes a magnet only in a GGA without a U, whose gap is usually far too narrow, and the response may then be several times too large. So the lines' areas, the permittivity and any longitudinal frequency are unsettled, and nothing that rests on them counts as a value.", "Only a few kinds of bond are examined in naming a mode's motion, so it may also stretch others.", "Scattering by magnons is left out.", "The remaining notes are on the crystal's structure and ground state.", "In our tests on oxides, the gap in r²SCAN with a U missed measured ones by 0.5 eV on average, and was about as often too wide as too narrow.", "r²SCAN+U can choose the wrong magnetic order, or give one to a crystal that really has none."], "caution": "Some of these results are doubtful; see the notes after them.", "structure": {"cell": {"a": 5.956, "b": 15.681, "c": 6.125}, "sites": [["Ba", "8h", 0, 0.1183, 0.5043], ["Fe", "4e", 0, 0.25, 0.0613], ["In", "4a", 0, 0, 0], ["O", "4c", 0.25, 0.25, 0.25], ["O", "8g", 0.25, 0.0124, 0.25], ["O", "8h", 0, 0.1436, 0.9293]], "relaxed_in": "r²SCAN+U (U = 2.5 eV on Fe)", "starting_structure": "a guess, made by putting other elements into another crystal's structure, and relaxing or resizing it with learned potentials"}, "values": {"lines_allowed_by_symmetry": 21, "strongest_line_cm-1": null, "strongest_line_percent_of_area": null, "strongest_line_efficiency_1e-9_per_cm_per_sr": null, "total_efficiency_1e-9_per_cm_per_sr": null, "lines": [{"frequency_cm-1": 67, "symmetry": "B1g", "area_percent_of_strongest": null, "kinetic_energy_and_motion": "Ba 91%"}, {"frequency_cm-1": 88, "symmetry": "B3g", "area_percent_of_strongest": null, "kinetic_energy_and_motion": "Ba 96%"}, {"frequency_cm-1": 91, "symmetry": "B2g", "area_percent_of_strongest": null, "kinetic_energy_and_motion": "Ba 94%"}, {"frequency_cm-1": 109, "symmetry": "Ag", "area_percent_of_strongest": null, "kinetic_energy_and_motion": "Ba 95%"}, {"frequency_cm-1": 114, "symmetry": "B3g", "area_percent_of_strongest": null, "kinetic_energy_and_motion": "Ba 100%"}, {"frequency_cm-1": 138, "symmetry": "Ag", "area_percent_of_strongest": null, "kinetic_energy_and_motion": "Ba 96%"}, {"frequency_cm-1": 149, "symmetry": "B1g", "area_percent_of_strongest": null, "kinetic_energy_and_motion": "O 92%"}, {"frequency_cm-1": 171, "symmetry": "B2g", "area_percent_of_strongest": null, "kinetic_energy_and_motion": "O 90%"}, {"frequency_cm-1": 183, "symmetry": "B3g", "area_percent_of_strongest": null, "kinetic_energy_and_motion": "O 53%, Fe 45%"}, {"frequency_cm-1": 189, "symmetry": "B1g", "area_percent_of_strongest": null, "kinetic_energy_and_motion": "O 99%"}, {"frequency_cm-1": 246, "symmetry": "Ag", "area_percent_of_strongest": null, "kinetic_energy_and_motion": "O 81%"}, {"frequency_cm-1": 267, "symmetry": "B3g", "area_percent_of_strongest": null, "kinetic_energy_and_motion": "O 72%, Fe 27%"}, {"frequency_cm-1": 274, "symmetry": "B2g", "area_percent_of_strongest": null, "kinetic_energy_and_motion": "O 90%"}, {"frequency_cm-1": 277, "symmetry": "Ag", "area_percent_of_strongest": null, "kinetic_energy_and_motion": "O 51%, Fe 49%"}, {"frequency_cm-1": 326, "symmetry": "Ag", "area_percent_of_strongest": null, "kinetic_energy_and_motion": "O 68%, Fe 31%"}, {"frequency_cm-1": 341, "symmetry": "B2g", "area_percent_of_strongest": null, "kinetic_energy_and_motion": "Fe 84%"}, {"frequency_cm-1": 374, "symmetry": "B1g", "area_percent_of_strongest": null, "kinetic_energy_and_motion": "O 100%"}, {"frequency_cm-1": 380, "symmetry": "B3g", "area_percent_of_strongest": null, "kinetic_energy_and_motion": "O 99%"}, {"frequency_cm-1": 560, "symmetry": "B3g", "area_percent_of_strongest": null, "kinetic_energy_and_motion": "O 82%, Fe 18%; stretches Fe–O"}, {"frequency_cm-1": 663, "symmetry": "Ag", "area_percent_of_strongest": null, "kinetic_energy_and_motion": "O 95%; stretches Fe–O"}, {"frequency_cm-1": 670, "symmetry": "B3g", "area_percent_of_strongest": null, "kinetic_energy_and_motion": "O 91%"}], "optical_modes_by_where_symmetry_allows_them": {"Raman": "6Ag + 4B1g + 4B2g + 7B3g", "infrared": "10B1u + 8B2u + 7B3u", "neither Raman nor infrared": "5Au"}, "mean_electronic_permittivity_in_PBEsol": null}, "ground_state": {"method": "r²SCAN+U", "program": "dft", "energy_above_hull_meV_per_atom": 0, "magnetic_order": "antiferromagnetic"}, "notes_on_the_results": {"notes": ["By the unsettled areas, the line of largest area, at 246 cm⁻¹ and of symmetry Ag, has an efficiency of 367 × 10⁻⁹ per cm and steradian, and 22% of the area of all the lines. Together, they have 1666 × 10⁻⁹ per cm and steradian.", "The line at 326 cm⁻¹ is 69% as strong as the strongest, so the calculation's error could make them change places.", "In the vibration at 246 cm⁻¹, with the largest move of an atom taken as 0.1 Å, the first-order changes of length include 0.00 to +0.02 Å for Fe–O (1.85 to 1.88 Å long, and changing most at 1.88), +0.01 to +0.02 Å for In–O (2.14 to 2.29 Å long) and −0.06 to +0.06 Å for Ba–O (2.63 to 3.03 Å long, and changing most at 2.72).", "For the three strongest lines by the unsettled areas, the sites with at least 15% of the kinetic energy are: O2 (61%) and O3 (20%) in the Ag line at 246 cm⁻¹; O3 (66%) and Fe (31%) in the Ag line at 326 cm⁻¹; Fe (49%), O2 (33%) and O3 (18%) in the Ag line at 277 cm⁻¹. An element's sites are numbered in the structure's order.", "With a least direct gap of only 1.31 eV in PBEsol, the Raman strengths are rough, and in our test a gap of 1.2 eV gave ZnO the wrong strongest line. They grow fast as a gap narrows, so any error in the gap shows in them, and a laser of 2.33 eV that is near the real gap, or above it, gives other strengths, by resonance.", "A separate calculation of its harmonic spectrum, by frozen waves, found no imaginary mode at its own wavevectors.", "The remaining notes are on the crystal's structure and ground state.", "The crystal's relaxation began in space group Ima2 with 18 atoms in the primitive cell, and ended within 0.03 Å of the higher symmetry of space group Imma."]}, "run_times": {"this_property": ["r²SCAN+U finite-difference Γ-point phonons with their ground state (36 atoms, 32 k-points, spin-polarised): 7.2 min on 16 vCPUs (AMD EPYC).", "PBEsol single point (36 atoms, 18 k-points, spin-polarised): 31 s on 4 vCPUs (Intel Xeon).", "PBEsol single point (36 atoms, 72 k-points, spin-polarised): 25 s on 16 vCPUs (Intel Xeon).", "PBEsol DFPT Raman tensors and χ⁽²⁾ with their ground state (36 atoms, 32 k-points, 72-point k-mesh for the field's response in a reduced basis, spin-polarised): 37 min on 32 vCPUs (Intel Xeon).", "PBEsol single point with band energies, 2 runs (36 atoms, 72 k-points, spin-polarised): 55 s (bands at 19 k-points) and 75 s (bands at 49 k-points) on 16 vCPUs (Intel Xeon).", "Together these used 22 vCPU-hours."]}}